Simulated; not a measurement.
{"formula": "CdSeF6", "space_group": "R-3", "property": "relaxed structure and formation energy", "method": {"name": "r²SCAN", "program": "dft", "known_error": "On oxides and halides in our tests, it missed measured formation enthalpies by 0.07 eV per atom and volumes by 1% on average. Its competing phases and elements may have used any of our builds. Put on one zero, their energies agreed within 0.13 meV per atom in nine of ten, but about one magnetic run in fifty ended in another state."}, "notes": ["A learned potential took the relaxation's first steps, and DFT finished it. No distortion of lower symmetry was looked for, except any that an order of spins or orbitals brings, so the crystal may be unstable against one.", "The hull is built from a list of measured and predicted phases of these elements, in the same method. Most of those were relaxed by a learned potential and then loosely by DFT, which in a few left the potential's cell as it was.", "The formation energy is relative to hcp Cd, trigonal Se and F₂ molecules.", "Our list of phases has no other structure of this formula, so none was compared.", "The gap of a halide in r²SCAN is typically 25 to 35% too narrow, by our tests."], "values": {"formation_energy_eV_per_atom": -1.941, "energy_above_hull_meV_per_atom": 121, "cohesive_energy_eV_per_atom": 3.05, "band_gap_eV": 3.85, "gap_is_direct": false, "least_direct_gap_eV": 4.31, "density_g_per_cm3": 4.37, "volume_Å3_per_atom": 14.51, "magnetic_order": "none", "dimensions_of_bonding": 3, "is_polar": false, "nearest_neighbours_Å": {"Se–F": 1.94, "Cd–F": 2.23}, "neighbours": {"Cd": "6 F at 2.23 Å [CdF₆ octahedron]", "Se": "6 F at 1.94 Å [SeF₆ octahedron]", "F": "1 Se at 1.94 Å and 1 Cd at 2.23 Å (Se–F–Cd 137°)"}, "lowest_mixture_of_other_formulas": [{"formula": "SeF4", "space_group": "P2_12_12_1", "share_of_atoms": 0.625, "formation_energy_eV_per_atom": -1.802, "structure_is_from": "the Materials Project"}, {"formula": "CdF2", "space_group": "Fm-3m", "share_of_atoms": 0.375, "formation_energy_eV_per_atom": -2.495, "structure_is_from": "the Materials Project"}], "energy_above_that_mixture_meV_per_atom": 121}, "structure": {"cell": {"a": 5.236, "c": 14.673}, "sites": [["Cd", "3a", 0, 0, 0], ["Se", "3b", 0, 0, 0.5], ["F", "18f", 0.008, 0.3051, 0.5771]], "relaxed_in": "r²SCAN", "before_relaxation": {"source": "a calculated one from the Alexandria database", "space_group": "R-3", "cell": {"a": 5.399, "c": 14.801}, "sites": [["Cd", "3a", 0, 0, 0], ["Se", "3b", 0, 0, 0.5], ["F", "18f", 0.0193, 0.3044, 0.577]]}}, "notes_on_the_results": {"notes": ["Through its 6 F, Cd shares corners with 6 Se. Through its 6 F, Se shares corners with 6 Cd.", "No moments survive from a start with parallel spins.", "The band gap is indirect, from the zone-boundary point k = (0, 0.5, 1) to the zone-boundary point k = (0.5, 0, 0.5). The least direct gap lies at the zone-boundary point k = (0, 0, 1.5). Here k is in the reciprocal axes of the conventional cell."]}, "run_times": {"relaxation_and_ground_state": ["The learned potential PET-MAD, first guess at the structure, which DFT may not use (8 atoms): 15 s on 4 vCPUs (Intel Xeon).", "r²SCAN single point, 2 runs (8 atoms): 10 s (98 k-points, spin-polarised) and 17 s (7×7×7 k-mesh) on 4 vCPUs (Intel Xeon).", "r²SCAN relaxation (8 atoms, 98 k-points, 7 steps): 27 s on 4 vCPUs (Intel Xeon).", "r²SCAN single point with band energies, 3 runs (8 atoms, 98 k-points): from 8 s (bands at 15 k-points) to 18 s (bands at 92 k-points) on 4 vCPUs (Intel Xeon), summing to 37 s.", "Together these used 7.1 vCPU-minutes."]}}